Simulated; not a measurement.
{"formula": "BaTi2O5", "space_group": "C2/m", "property": "band gap under pressure", "method": {"name": "r²SCAN, from cells of slightly less and more volume with the shape and atoms relaxed, at 0 K", "program": "dft", "known_error": "In our tests of r²SCAN on nine mostly stiff crystals without moments, the gap's dE/d ln V was on average 1.0 eV from the measured one and its dE/dP 7 meV per GPa, though a soft crystal's error per GPa can be many times that."}, "notes": ["The remaining notes are on the crystal's structure and ground state.", "A measured crystal that otherwise matches it is reported with a distortion to a lower symmetry, which the calculated one lacks.", "A real form can lie above another if it is made at high pressure or temperature. DFT can also misrank two forms, as r²SCAN puts rutile above anatase, and hcp Co above bcc.", "The gap in r²SCAN is typically 20 to 30% too narrow, by our tests."], "caution": "Some of these results are doubtful; see the notes after them.", "values": {"gap_slope_with_pressure_meV_per_GPa": 2.8, "gap_slope_with_log_volume_eV": -0.37, "least_direct_gap_slope_with_log_volume_eV": -0.64, "hydrostatic_bulk_modulus_GPa": 133}, "structure": {"cell": {"a": 16.939, "b": 3.885, "c": 9.524, "beta": 103.04}, "sites": [["Ba", "2a", 0, 0, 0], ["Ba", "4i", 0.1312, 0, 0.4843], ["Ti", "4i", 0.2945, 0, 0.1268], ["Ti", "4i", 0.333, 0, 0.8031], ["Ti", "4i", 0.4617, 0, 0.2907], ["O", "2d", 0, 0.5, 0.5], ["O", "4i", 0.0344, 0, 0.7085], ["O", "4i", 0.1756, 0, 0.1619], ["O", "4i", 0.2353, 0, 0.8995], ["O", "4i", 0.2887, 0, 0.622], ["O", "4i", 0.3479, 0, 0.3133], ["O", "4i", 0.3923, 0, 0.0747], ["O", "4i", 0.4417, 0, 0.7882]], "relaxed_in": "r²SCAN", "starting_structure": "a calculated one from the Materials Project"}, "ground_state": {"method": "r²SCAN", "program": "dft", "energy_above_hull_meV_per_atom": 8, "band_gap_eV": 2.29, "magnetic_order": "none"}, "notes_on_the_results": {"notes": ["With 2% less and more volume (steps of 0.02 in ln V), and the shape and atoms relaxed, the pressure changes by +2.80 and −2.53 GPa, which is a bulk modulus of 133 GPa. Each 1% of volume changes a by 0.23%, b by 0.14% and c by 0.62%, and the angles too.", "The r²SCAN gap changes by +4 meV when squeezed and by −11 meV when stretched, so dE/d ln V is −0.37 eV and dE/dP is 2.8 meV per GPa. The two sides differ, so that slope is rough.", "The least direct gap changes by +9 meV when squeezed and by −17 meV when stretched, so its dE/d ln V is −0.64 eV and its dE/dP is 4.8 meV per GPa. The two sides differ, so that slope is rough.", "A small strain leads to a lower energy, so the structure may be unstable, and these results are for it with its symmetry kept.", "A slope of under 1 eV in the volume is within the method's error, so even its sign is unsure.", "The remaining notes are on the crystal's structure and ground state.", "Another structure of this formula, one from the Materials Project in space group Pnma, lies 6 meV per atom below the crystal."]}, "run_times": {"this_property": ["r²SCAN relaxation in a fixed cell, 9 runs (24 atoms, 144 k-points): from 62 s (3 steps) to 3.5 min (12 steps) on 16 vCPUs, summing to 18 min.", "r²SCAN single point with band energies, 3 runs (24 atoms, 36 k-points, bands at 38 k-points): 13 to 14 s each on 16 vCPUs (AMD EPYC), summing to 40 s.", "Together these used 5.0 vCPU-hours."]}}